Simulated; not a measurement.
{"formula": "CsAmSe2", "space_group": "P6_3/mmc", "property": "relaxed structure and formation energy", "method": {"name": "r²SCAN+rVV10", "program": "dft", "known_error": "On compounds of Pa to Cm in our tests, with or without rVV10, it missed over 50 measured formation enthalpies by 0.07 to 0.08 eV per atom and 147 volumes by 2.2% on average."}, "notes": ["DFT took every step of the relaxation. No distortion of lower symmetry was looked for, except any that an order of spins or orbitals brings, so the crystal may be unstable against one.", "The values with spin–orbit coupling rest on a further run, with no atom moved and the spins started along c. All the others leave it out. With Pa to Cm we haven't tested the coupling's effect on the formation energy against measurement, and it can differ much between functionals and between programs.", "The hull is built from a list of measured and predicted phases of these elements, in the same method. Most of those were relaxed by a learned potential and then loosely by DFT, which in a few left the potential's cell as it was.", "In our tests the cohesive energies of Th to Cm missed by up to 1 eV per atom.", "The density takes Am's mass number as 243.", "The states at the Fermi level are averaged over about 0.1 eV.", "Nearly all the compounds of Am from which the hull is built are copies of like elements' compounds, so a missing competing phase is likelier than usual.", "A partly filled 5f shell has several states in r²SCAN, and a calculation can end in one that is up to 0.1 eV per atom above the lowest, with another gap and another ranking of the magnetic orders. In our tests against measurement, r²SCAN bound trivalent americium too weakly, by about 0.8 eV for each Am atom, and tetravalent by 0.4. So it can make americium divalent where it really isn't.", "The moments on americium are the spins alone, without the orbital moment. In trivalent americium, the usual kind, the orbital moment cancels the spin, so americium may really have no moment.", "Americium has no stable isotope, so this crystal is radioactive.", "r²SCAN puts the filled 5f levels of americium too high and the empty ones too low, which can close a gap, and then makes its magnetic order unreliable.", "r²SCAN+rVV10 can give a metal moments that are too large, or that the real one lacks, and can choose the wrong order."], "caution": "Some of these results are doubtful; see the notes after them.", "structure": {"cell": {"a": 4.342, "c": 16.423}, "sites": [["Cs", "2c", "1/3", "2/3", 0.25], ["Am", "2a", 0, 0, 0], ["Se", "4f", "1/3", "2/3", 0.5933]], "relaxed_in": "r²SCAN+rVV10", "before_relaxation": {"source": "a guess, made by putting other elements into another crystal's structure, with its cell estimated from like compounds, by learned potentials and a fit to DFT's volumes", "space_group": "P6_3/mmc", "cell": {"a": 4.328, "c": 16.548}, "sites": [["Cs", "2c", "1/3", "2/3", 0.25], ["Am", "2a", 0, 0, 0], ["Se", "4f", "1/3", "2/3", 0.5933]]}}, "values": {"formation_energy_eV_per_atom": -1.771, "energy_above_hull_meV_per_atom": 0, "cohesive_energy_eV_per_atom": 3.97, "band_gap_eV": 0.0, "states_at_fermi_level_per_eV_per_atom": 0.65, "unenhanced_sommerfeld_coefficient_mJ_per_K2_per_mol_of_atoms": 1.53, "density_g_per_cm3": 6.61, "volume_Å3_per_atom": 33.51, "magnetic_order": "ferromagnetic", "kind_of_order_is_decided_in_this_method": false, "net_moment_μB_per_formula_unit": 6.0, "formation_energy_with_spin_orbit_eV_per_atom": -1.803, "band_gap_with_spin_orbit_eV": 0.0, "states_at_fermi_level_with_spin_orbit_per_eV_per_atom": 0.68, "dimensions_of_bonding": 3, "is_polar": false, "nearest_neighbours_Å": {"Am–Se": 2.94, "Cs–Se": 3.59}, "neighbours": {"Cs": "6 Se at 3.59 Å [CsSe₆ trigonal prism]", "Am": "6 Se at 2.94 Å [AmSe₆ octahedron, angles 85 to 95°]", "Se": "3 Am at 2.94 Å and 3 Cs at 3.59 Å"}, "lowest_mixture_of_other_formulas": [{"formula": "CsAm3Se4", "space_group": "P6_3/mmc", "share_of_atoms": 0.667, "formation_energy_eV_per_atom": -1.973, "structure_is_by_analogy": true}, {"formula": "Cs2Se2", "space_group": "Pbam", "share_of_atoms": 0.333, "formation_energy_eV_per_atom": -1.179, "structure_is_by_analogy": true}], "energy_above_that_mixture_meV_per_atom": -62}, "notes_on_the_results": {"notes": ["Through its 6 Se, Am shares edges with 6 Am. That count leaves out Cs.", "The formation energy is relative to bcc Cs, double hcp Am (antiferromagnetic in r²SCAN+rVV10, unlike the real metal) and trigonal Se.", "Another structure of this formula, one built by analogy with a form of RbSmSe₂, in space group R-3m, lies 3 meV per atom above the crystal, which counts as a tie, and has nearly the same volume.", "The relaxed crystal is itself among the listed phases, one built by analogy with a form of CsPuSe₂.", "The magnetic order is undecided, since the lowest states are too close to rank with confidence."]}, "run_times": {"relaxation_and_ground_state": ["r²SCAN+rVV10 single point, 7 runs (8 atoms, spin-polarised): from 22 s to 68 s (both of those: 72 k-points, light settings) on 4 vCPUs (Intel Xeon), summing to 6.0 min.", "r²SCAN+rVV10 single point, 11 runs (spin-polarised): from 13 s (16 atoms, 36 k-points, light settings) to 2.4 min (16 atoms, 288 k-points) on 16 vCPUs, summing to 7.6 min.", "r²SCAN+rVV10 relaxation (8 atoms, 243 k-points, spin-polarised, 4 steps): 94 s on 16 vCPUs (Intel Xeon).", "r²SCAN+rVV10 single point with band energies, 3 runs (8 atoms, 576 k-points, spin-polarised): from 40 s (bands at 10 k-points) to 84 s (bands at 90 k-points) on 16 vCPUs (Intel Xeon), summing to 2.9 min.", "r²SCAN+rVV10 single point with density of states (8 atoms, 98 k-points, 784-point k-mesh for the density of states, spin-polarised): 27 s on 16 vCPUs (Intel Xeon).", "r²SCAN+rVV10+SOC single point with density of states (8 atoms, 98 k-points, 784-point k-mesh for the density of states): 3.3 min on 16 vCPUs (Intel Xeon).", "Together these used 4.6 vCPU-hours."]}}